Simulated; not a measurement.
{"formula": "K3PaU2O9", "space_group": "P-3m1", "property": "relaxed structure and formation energy", "method": {"name": "r²SCAN", "program": "dft", "known_error": "On compounds of Pa to Cm in our tests, with or without rVV10, it missed over 50 measured formation enthalpies by 0.07 to 0.08 eV per atom and 147 volumes by 2.2% on average. Its competing phases and elements may have used any of our builds. Put on one zero, their energies agreed within 0.13 meV per atom in nine of ten, but about one magnetic run in fifty ended in another state."}, "notes": ["A learned potential took the relaxation's first steps, and DFT finished it. No distortion of lower symmetry was looked for, except any that an order of spins or orbitals brings, so the crystal may be unstable against one.", "The values with spin–orbit coupling rest on a further run, with no atom moved and the spins started along c. All the others leave it out. With Pa to Cm we haven't tested the coupling's effect on the formation energy against measurement, and it can differ much between functionals and between programs.", "The hull is built from a list of measured and predicted phases of these elements, in the same method. Most of those were relaxed by a learned potential and then loosely by DFT, which in a few left the potential's cell as it was.", "In our tests the cohesive energies of Th to Cm missed by up to 1 eV per atom.", "A label such as K1 counts that element's sites, in the structure's order.", "The formation energy is relative to bcc K, tetragonal Pa, α-U and O₂ molecules.", "Our list of phases has no other structure of this formula, so none was compared.", "Few compounds of Pa have been made, so a missing competing phase is likelier than usual.", "A partly filled 5f shell has several states in r²SCAN, and a calculation can end in one that is up to 0.1 eV per atom above the lowest, with another gap and another ranking of the magnetic orders.", "The moments on uranium are the spins alone, without the orbital moment, which opposes the spin and is usually as large or larger. The real moments on uranium, and their order, may be quite different, or they may vanish.", "Protactinium and uranium have no stable isotopes, so this crystal is radioactive.", "With spin–orbit coupling a gap in r²SCAN is usually too narrow, so it needn't be nearer the real one than the gap without.", "r²SCAN can choose the wrong magnetic order, or give one to a crystal that really has none."], "values": {"formation_energy_eV_per_atom": -3.256, "energy_above_hull_meV_per_atom": 0, "cohesive_energy_eV_per_atom": 6.28, "band_gap_eV": 1.77, "gap_is_direct": false, "least_direct_gap_eV": 1.79, "density_g_per_cm3": 6.64, "volume_Å3_per_atom": 16.14, "magnetic_order": "antiferromagnetic", "kind_of_order_is_decided_in_this_method": true, "net_moment_μB_per_formula_unit": 0.0, "formation_energy_with_spin_orbit_eV_per_atom": -3.282, "band_gap_with_spin_orbit_eV": 1.34, "dimensions_of_bonding": 3, "is_polar": false, "nearest_neighbours_Å": {"U–O": 2.15, "Pa–O": 2.17, "K–O": 3.04}, "neighbours": {"K1": "12 O (6 at 3.05 and 6 at 3.06 Å) [KO₁₂ cuboctahedron]", "K2": "12 O (3 at 3.04, 6 at 3.06 and 3 at 3.07 Å) [KO₁₂ cuboctahedron]", "Pa": "6 O at 2.17 Å [PaO₆ octahedron]", "U": "6 O at 2.15 Å [UO₆ octahedron]", "O1": "2 U at 2.15 Å (180° apart) and 4 K (2 at 3.04 and 2 at 3.06 Å)", "O2": "1 U at 2.15 Å, 1 Pa at 2.17 Å and 4 K (1 at 3.05, 2 at 3.06 and 1 at 3.07 Å)"}, "shortest_distances_of_other_pairs_Å": {"K–U": 3.72, "K–Pa": 3.74}, "lowest_mixture_of_other_formulas": [{"formula": "KUO3", "space_group": "Pm-3m", "share_of_atoms": 0.667, "formation_energy_eV_per_atom": -3.201, "structure_is_from": "the Materials Project"}, {"formula": "KPaO3", "space_group": "Pm-3m", "share_of_atoms": 0.333, "formation_energy_eV_per_atom": -3.368, "structure_is_from": "the Materials Project"}], "energy_above_that_mixture_meV_per_atom": 0}, "structure": {"cell": {"a": 6.111, "c": 7.485}, "sites": [["K", "1a", 0, 0, 0], ["K", "2d", "1/3", "2/3", 0.3314], ["Pa", "1b", 0, 0, 0.5], ["U", "2d", "1/3", "2/3", 0.8346], ["O", "3e", 0.5, 0, 0], ["O", "6i", 0.1676, 0.8324, 0.6681]], "relaxed_in": "r²SCAN", "before_relaxation": {"source": "a calculated one from the Alexandria database", "space_group": "P-3m1", "cell": {"a": 6.15, "c": 7.532}, "sites": [["K", "1a", 0, 0, 0], ["K", "2d", "1/3", "2/3", 0.3314], ["Pa", "1b", 0, 0, 0.5], ["U", "2d", "1/3", "2/3", 0.8346], ["O", "3e", 0.5, 0, 0], ["O", "6i", 0.1676, 0.8324, 0.6681]]}}, "notes_on_the_results": {"notes": ["Through its 6 O, Pa shares corners with 6 U. Through its 6 O, U shares corners with 3 Pa and 3 U (U–O–U 180°). That count leaves out K.", "The band gap is indirect, from K to A. The least direct gap lies at A. r²SCAN puts the filled 5f levels of uranium too high and the empty ones too low, so the real gap may be much wider than r²SCAN's, as it was by 1.5 to 2 eV in our tests of three dioxides."]}, "run_times": {"relaxation_and_ground_state": ["The learned potential PET-OMat, first guess at the structure, which DFT may not use (15 atoms): 7 s on 4 vCPUs (AMD EPYC).", "r²SCAN single point, 9 runs: from 9 s (15 atoms, 36 k-points, light settings) to 73 s (15 atoms, 144 k-points, spin-polarised) on 4 vCPUs (Intel Xeon), summing to 4.6 min.", "r²SCAN single point, 4 runs (30 atoms, spin-polarised, light settings): from 10 s (18 k-points) to 22 s (32 k-points) on 16 vCPUs, summing to 76 s.", "r²SCAN relaxation (15 atoms, 36 k-points, spin-polarised, 6 steps): 34 s on 16 vCPUs (Intel Xeon).", "r²SCAN single point with band energies, 2 runs (15 atoms, 144 k-points, spin-polarised): 17 s (bands at 7 k-points) and 48 s (bands at 39 k-points) on 16 vCPUs (Intel Xeon).", "r²SCAN single point with band energies (15 atoms, 36 k-points, bands at 9 k-points, spin-polarised): 24 s on 4 vCPUs (Intel Xeon).", "r²SCAN+SOC single point with band energies, 2 runs (15 atoms, 36 k-points): 23 s (bands at 9 k-points) and 32 s (with a search for the band edges over many further k-points) on 16 vCPUs (Intel Xeon).", "Together these used 82 vCPU-minutes."]}}